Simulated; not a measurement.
{"formula": "Ca2Zn6Si3", "space_group": "P-62m", "property": "orbital make-up of the electronic states", "method": {"name": "r²SCAN, with Löwdin's projections of the states", "program": "our DFT code", "known_error": "In our tests on 61 crystals, our DFT code and VASP agreed within 0.05 eV on a centre and 1 point on a share nine times in ten, but another choice of orbitals often changes a share by 10 to 60% of itself, and typically moves a centre by 0.1 eV, or by 0.3 for an early metal's d and 0.7 for a metal's p."}, "notes": ["Our DFT code projects the states on free atoms' orbitals, made orthogonal by Löwdin's method, and our own script averages over energy, so counts and shares are approximate.", "A shell's centre is the mean energy of the middle 80% of its filled states, over all its element's atoms, and its marks are the means around their 10% and 90% points. Its count includes its share of the bonds, so a formally empty shell has one too.", "In our tests against measurement (in arXiv:1505.05245 and arXiv:2007.11150), r²SCAN put the d states of Zn and Cd 1.6 to 3.2 eV too high.", "Energies are from the Fermi level, and states are counted down to −17 eV. A shell may have gaps between its marks, so its centre is a mean and needn't be a level. Weight in a distant band can pull a mark far out, and the centre too.", "Densities of states are of both spins, and are converged to about 5%, except beside narrow peaks and in dips. Those at the Fermi level are averaged over about 0.1 eV, so beside a steep edge they take in its tail.", "The empty d shell of Ca is projected on for the shares, and not for the counts.", "The d shell of Ca is wide enough to take in part of the neighbours' states, so its weight at the Fermi level can be too high."], "caution": "Some of these results are doubtful; see the notes after them.", "structure": {"cell": {"a": 7.458, "c": 4.103}, "sites": [["Ca", "2c", "1/3", "2/3", 0], ["Zn", "3f", 0.1919, 0, 0], ["Zn", "3g", 0.6963, 0, 0.5], ["Si", "3g", 0.3642, 0, 0.5]], "relaxed_in": "r²SCAN", "starting_structure": "a calculated one, made by putting other elements into a structure from the Materials Project or the Crystallography Open Database and relaxing it with the learned potential PET-OMat"}, "values": {"filled_shells": {"Zn 3d": {"electrons_per_atom": 10.0, "centre_eV": -7.7, "lower_mark_eV": -8.1, "upper_mark_eV": -7.2}, "Si 3p": {"electrons_per_atom": 4.2, "centre_eV": -2.99, "lower_mark_eV": -6.5, "upper_mark_eV": -0.9}}, "states_at_the_fermi_level_per_eV_per_atom": 0.19, "mean_states_per_eV_per_atom_in_ranges_from_the_fermi_level": {"−1.5 to 0 eV": 0.31, "−0.3 to 0 eV": 0.21, "0 to 0.3 eV": 0.19, "0 to 1.5 eV": 0.18}, "shares_at_the_fermi_level_percent": {"Ca 3d": 32, "Si 3p": 24, "Zn 3d": 2, "the rest": 42}, "states_at_the_fermi_level_per_eV_per_atom_of_its_element": {"Ca 3d": 0.34, "Zn 3d": 0.007, "Si 3p": 0.17}}, "ground_state": {"method": "r²SCAN", "program": "our DFT code", "energy_above_hull_meV_per_atom": 6, "magnetic_order": "none"}, "notes_on_the_results": {"notes": ["Within 1.5 eV of the Fermi level the density of states, per eV and atom and averaged over about 0.1 eV, is highest (0.45) at the lower end of that range. Within 1.5 eV of the Fermi level it is lowest (0.15) at +0.65 eV.", "The rest of the states lies in shells that aren't named, such as most elements' outer s, or in no orbital, as between the atoms. At the Fermi level it is so large that the named shells are a poor description. Most metals' empty p shells aren't projected on, so their neighbours' counts and shares take in part of that weight."]}, "run_times": {"this_property": ["Our DFT code, r²SCAN single point with density of states, 2 runs (11 atoms, 324 k-points, 1,600-point k-mesh for the density of states): 24 to 33 s each on 16 vCPUs.", "Of these, the runs added for the analysis of the shells (methods run: r²SCAN) used 6.4 vCPU-minutes.", "Of these, the runs added for the analysis of the Fermi level (methods run: r²SCAN) used 8.8 vCPU-minutes.", "A calculation may also rest on runs that weren't added for it."]}}